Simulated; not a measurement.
{"formula": "BiAsS3", "space_group": "Pnma", "property": "Seebeck coefficient against doping and temperature", "of": {"carriers": "holes"}, "method": {"name": "Boltzmann equation at a constant relaxation time, on HSE06's bands with spin–orbit coupling, as our own script fitted them to its levels and r²SCAN's", "program": "The DFT code and BoltzTraP2 26.3.1", "known_error": "In our tests on 16 doped crystals with gaps under 1 eV in r²SCAN, it missed 66 measured coefficients by 20 μV/K in the median, and nine in ten by under 70. Our checks add no k-points between the lines that a note describes, so a value can occasionally be off by several times what they show, above all where many bands cross near an edge, as in a supercell."}, "notes": ["Each mass is that of one parabolic band with as many holes and the same conductivity or Seebeck coefficient.", "The values without an axis are for grains of all orientations side by side.", "While one sign of carrier conducts, the coefficient depends on how the relaxation time changes with energy, and not on its length. The second set of values has scattering in proportion to the density of states, which in doped crystals missed measurements by more, nearly always falling short, and sometimes had the wrong sign.", "The highest power factor is sought among the dopings of 10¹⁷ to 10²¹ per cm³ that give the coefficient the carriers' own sign, and leave the Fermi level within 0.5 eV of the gap.", "Doping only moves the Fermi level in the static crystal's bands, which is crude at 10²¹ per cm³. Phonon drag and polarons are left out, and whether the crystal can be so doped or so heated isn't calculated.", "The remaining notes are on the crystal's structure and ground state.", "With spin–orbit coupling a gap in r²SCAN+rVV10 is usually too narrow, so it needn't be nearer the real one than the gap without."], "caution": "Some of these results are doubtful; see the notes after them.", "structure": {"cell": {"a": 9.406, "b": 3.783, "c": 13.197}, "sites": [["Bi", "4c", 0.0041, 0.25, 0.1391], ["As", "4c", 0.1549, 0.25, 0.5696], ["S", "4c", 0.1611, 0.25, 0.973], ["S", "4c", 0.3028, 0.25, 0.7099], ["S", "4c", 0.4859, 0.25, 0.1263]], "relaxed_in": "r²SCAN+rVV10", "starting_structure": "a calculated one from the Alexandria database"}, "values": {"net_doping_per_cm3": [1e+18, 1e+19, 1e+20, 1e+21], "seebeck_coefficient_microvolt_per_K": {"300 K": [621, 424, 235, 67], "600 K": [700, 502, 305, 116], "900 K": [714, 543, 346, 154]}, "seebeck_coefficient_with_scattering_by_density_of_states_microvolt_per_K": {"300 K": [514, 319, 153, 50], "600 K": [643, 445, 253, 85], "900 K": [580, 501, 307, 126]}, "seebeck_coefficient_by_axis_microvolt_per_K": {"a": {"300 K": [623, 426, 236, 69], "600 K": [703, 505, 308, 122], "900 K": [732, 550, 353, 163]}, "b": {"300 K": [625, 428, 240, 69], "600 K": [703, 505, 308, 118], "900 K": [684, 545, 348, 155]}, "c": {"300 K": [615, 418, 230, 64], "600 K": [695, 497, 300, 110], "900 K": [730, 536, 338, 145]}}, "conductivity_over_relaxation_time_1e18_per_ohm_m_s": {"300 K": [0.028, 0.28, 2.7, 20], "600 K": [0.021, 0.21, 2.1, 17], "900 K": [0.018, 0.17, 1.7, 15]}, "conductivity_over_relaxation_time_by_axis_1e18_per_ohm_m_s": {"a": {"300 K": [0.025, 0.25, 2.4, 18], "600 K": [0.019, 0.19, 1.8, 15], "900 K": [0.016, 0.16, 1.5, 14]}, "b": {"300 K": [0.029, 0.29, 2.7, 22], "600 K": [0.022, 0.22, 2.2, 18], "900 K": [0.019, 0.18, 1.8, 16]}, "c": {"300 K": [0.031, 0.31, 2.9, 21], "600 K": [0.022, 0.22, 2.2, 18], "900 K": [0.018, 0.18, 1.7, 15]}}, "undoped_seebeck_coefficient_microvolt_per_K": {"600 K": -597, "900 K": -384}, "undoped_seebeck_coefficient_with_scattering_by_density_of_states_microvolt_per_K": {"600 K": -1006, "900 K": -662}, "undoped_seebeck_coefficient_by_axis_microvolt_per_K": {"a": {"600 K": -379, "900 K": -172}, "b": {"600 K": -887, "900 K": -599}, "c": {"600 K": 608, "900 K": 392}}, "undoped_conductivity_over_relaxation_time_1e18_per_ohm_m_s": {"600 K": 4.7e-05, "900 K": 0.0049}, "undoped_conductivity_over_relaxation_time_by_axis_1e18_per_ohm_m_s": {"a": {"600 K": 3.1e-05, "900 K": 0.0031}, "b": {"600 K": 9.3e-05, "900 K": 0.0098}, "c": {"600 K": 1.7e-05, "900 K": 0.0019}}, "undoped_carriers_of_each_sign_per_cm3": {"600 K": 530000000000000.0, "900 K": 7.3e+16}, "fermi_level_below_the_valence_band_top_eV": {"300 K": [-0.11, -0.05, 0.01, 0.12], "600 K": [-0.3, -0.18, -0.06, 0.1], "900 K": [-0.5, -0.32, -0.14, 0.07]}, "conductivity_mass_in_electron_masses": {"300 K": [0.99, 1.0, 1.1, 1.4], "600 K": [1.3, 1.3, 1.4, 1.6], "900 K": [1.6, 1.6, 1.7, 1.9]}, "seebeck_mass_in_electron_masses": {"300 K": [2.7, 2.7, 2.8, 2.3], "600 K": [2.5, 2.5, 2.5, 2.2], "900 K": [2.3, 2.3, 2.3, 2.1]}, "highest_power_factor_over_relaxation_time_1e10_W_per_m_K2_s": {"300 K": 17, "600 K": 28, "900 K": 36}, "doping_at_that_power_factor_per_cm3": {"300 K": 3e+20, "600 K": 4e+20, "900 K": 7e+20}, "seebeck_coefficient_at_that_power_factor_microvolt_per_K": {"300 K": 166, "600 K": 180, "900 K": 182}, "gap_of_these_bands_eV": 1.29}, "ground_state": {"method": "r²SCAN+rVV10", "program": "dft", "energy_above_hull_meV_per_atom": 49, "magnetic_order": "none"}, "notes_on_the_results": {"notes": ["The bands are r²SCAN's, corrected by a fit to HSE06's own levels at 36 k-points. Near the edges the fit misses a point that is left out of it by about 5 meV, on average.", "The bands have a gap of 1.29 eV, against a gap of 0.92 eV in r²SCAN with spin–orbit coupling.", "The sums count the calculated bands' states within 1.2 eV of the band edges, with BoltzTraP2's limit on the Fermi function's argument (fd._FD_XMAX) set to 60. For the second set, our script finds the mean squared velocity at each energy in bins of 0.005 meV, on up to eight randomly shifted k-meshes.", "BoltzTraP2 interpolated the bands from 1,161 k-points that symmetry leaves distinct, and misses further points near the edges by about 1 meV. The crystal's lattice planes lie up to 13.2 Å apart, so each k-point near a band edge was put on a line of 16 across the zone, at right angles to those planes. As a check, the sums were repeated with lines of half as many, and with a Fourier series that is smoother from one line to the next, each time with other random shifts. That changes the given tables of Seebeck coefficients and conductivities by 2% or less, with a coefficient's size taken as at least 86 μV/K and at most 500.", "The undoped crystal's own electrons and holes change the coefficient by 10 μV/K or more up to 10¹⁸ per cm³ at 900 K, and the second set's often at heavier doping and lower temperature too. Those values hang on the gap, and on giving electrons and holes the same relaxation time.", "The undoped values hang on the gap, and the coefficient above all on the assumption that electrons and holes have the same relaxation time. At 600 and 900 K they hold only for a perfect crystal, since a real one's defects can outnumber so few carriers. At 300 K so few carriers cross the gap that they aren't given.", "The remaining notes are on the crystal's structure and ground state.", "Spin–orbit coupling narrows the gap in r²SCAN+rVV10 little, if at all. In our tests on such compounds of Pb, Bi or Po, that gap was typically 20 to 30% narrower than HSE06's, which may itself be too wide."]}, "run_times": {"this_property": ["r²SCAN single point, 2 runs (20 atoms): 10 s (20 k-points) and 21 s (84 k-points) on 4 vCPUs (AMD EPYC).", "r²SCAN single point with band energies, 3 runs (20 atoms, 20 k-points): from 8 s (bands at 26 k-points) to 15 s (bands at 68 k-points) on 16 vCPUs (AMD EPYC), summing to 31 s.", "r²SCAN single point with band energies (20 atoms, 20 k-points, bands at 7 k-points): 11 s on 4 vCPUs (AMD EPYC).", "r²SCAN+SOC single point with band energies, 11 runs (20 atoms, 20 k-points): from 13 s (bands at 2 k-points) to 57 s (bands at 52 k-points) on 16 vCPUs (AMD EPYC), summing to 7.5 min.", "Gaussian-process model of a hybrid's correction to the bands, 3 runs: 2 s each on 4 vCPUs (AMD EPYC), summing to 6 s.", "HSE06+SOC single point with band energies, 4 runs (20 atoms, 10 k-points, light settings): from 86 s (bands at 6 k-points) to 2.1 min (bands at 9 k-points) on 32 vCPUs (AMD EPYC), summing to 7.0 min.", "r²SCAN+SOC single point with band energies, 10 runs (20 atoms, 20 k-points): from 67 s (bands at 77 k-points) to 2.3 min (bands at 78 k-points) on 16 vCPUs (Intel Xeon), summing to 16 min.", "BoltzTraP2, band interpolation and Boltzmann transport, 3 runs (20 atoms, 15 bands): from 20 s (679 irreducible k-points) to 26 s (1,161 irreducible k-points) on 4 vCPUs (AMD EPYC), summing to 68 s.", "Together these used 10 vCPU-hours."]}}